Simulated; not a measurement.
{"formula": "C6H16Cl2P2Sn", "space_group": "P-1", "property": "orbital make-up of the electronic states", "method": {"name": "r²SCAN+rVV10, with Löwdin's projections of the states", "program": "our DFT code", "known_error": "In our tests on 61 crystals, our DFT code and VASP agreed within 0.05 eV on a centre and 1 point on a share nine times in ten, but another choice of orbitals often changes a share by 10 to 60% of itself, and typically moves a centre by 0.1 eV, or by 0.3 for an early metal's d and 0.7 for a metal's p."}, "notes": ["Our DFT code projects the states on free atoms' orbitals, made orthogonal by Löwdin's method, and our own script averages over energy, so counts and shares are approximate.", "A shell's centre is the mean energy of the middle 80% of its filled states, over all its element's atoms, and its marks are the means around their 10% and 90% points. Its count includes its share of the bonds, so a formally empty shell has one too.", "Energies are from the valence-band top, and states are counted down to −12 eV, or −17 for Sn 5s, Sn 5p, C 2p, P 3p and Cl 3p. A shell may have gaps between its marks, so its centre is a mean and needn't be a level. Weight in a distant band can pull a mark far out, and the centre too.", "The shares of the highest filled and the lowest empty state are means over any states that are degenerate with them. Those within 0.3 eV can differ, since a flatter band nearby can outweigh that state.", "The rest of the states lies in shells that aren't named, such as most elements' outer s, or in no orbital, as between the atoms.", "These states are calculated without spin–orbit coupling, which would split Sn 5p.", "The remaining notes are on the crystal's structure and ground state.", "In a crystal of molecules, the gap in r²SCAN+rVV10 was typically 35 to 45% narrower than by G₀W₀ in our tests."], "values": {"filled_shells": {"Sn 5s": {"electrons_per_atom": 1.8, "centre_eV": -4.4, "lower_mark_eV": -8.3, "upper_mark_eV": -0.1}, "Sn 5p": {"electrons_per_atom": 1.8, "centre_eV": null, "lower_mark_eV": null, "upper_mark_eV": -0.1}, "C 2p": {"electrons_per_atom": 3.5, "centre_eV": null, "lower_mark_eV": null, "upper_mark_eV": -3.2}, "P 3p": {"electrons_per_atom": 2.9, "centre_eV": null, "lower_mark_eV": null, "upper_mark_eV": -1.2}, "H 1s": {"electrons_per_atom": 0.6, "centre_eV": -5.56, "lower_mark_eV": -8.9, "upper_mark_eV": -3.3}, "Cl 3p": {"electrons_per_atom": 5.6, "centre_eV": -1.73, "lower_mark_eV": -3.0, "upper_mark_eV": -0.8}}, "shares_within_0.3_eV_of_the_valence_band_top_percent": {"Cl 3p": 39, "Sn 5s": 24, "Sn 5p": 19, "P 3p": 9, "C 2p": 4, "H 1s": 2, "the rest": 3}, "shares_within_0.3_eV_of_the_conduction_band_bottom_percent": {"Sn 5p": 51, "P 3p": 14, "C 2p": 6, "H 1s": 6, "Cl 3p": 4, "Sn 5s": 1, "the rest": 19}, "shares_of_the_highest_filled_state_percent": {"Cl 3p": 39, "Sn 5s": 25, "Sn 5p": 20, "P 3p": 7, "C 2p": 3, "H 1s": 2, "the rest": 3}, "shares_of_the_lowest_empty_state_percent": {"Sn 5p": 47, "P 3p": 14, "H 1s": 7, "C 2p": 6, "Cl 3p": 4, "Sn 5s": 1, "the rest": 21}}, "structure": {"cell": {"a": 7.326, "b": 7.757, "c": 11.011, "alpha": 74.75, "beta": 80.12, "gamma": 76.86}, "sites": [["Sn", "2i", 0.0157, 0.0495, 0.278], ["C", "2i", 0.0234, 0.4561, 0.7158], ["C", "2i", 0.2597, 0.6389, 0.5083], ["C", "2i", 0.2932, 0.7684, 1.0001], ["C", "2i", 0.3662, 0.5463, 0.7609], ["C", "2i", 0.4311, 0.0558, 0.8082], ["C", "2i", 0.4672, 0.699, 0.7595], ["P", "2i", 0.1618, 0.6332, 0.6715], ["P", "2i", 0.3059, 0.872, 0.8316], ["H", "2i", 0.0023, 0.5831, 0.1811], ["H", "2i", 0.0992, 0.3395, 0.6775], ["H", "2i", 0.1109, 0.4907, 0.3234], ["H", "2i", 0.1461, 0.6949, 0.4487], ["H", "2i", 0.2007, 0.8632, 0.0523], ["H", "2i", 0.2351, 0.6449, 0.02], ["H", "2i", 0.3126, 0.4824, 0.8576], ["H", "2i", 0.3234, 0.5004, 0.4991], ["H", "2i", 0.3454, 0.1562, 0.8585], ["H", "2i", 0.3633, 0.7276, 0.4799], ["H", "2i", 0.4352, 0.7372, 0.0285], ["H", "2i", 0.4101, 0.352, 0.1876], ["H", "2i", 0.4618, 0.4393, 0.7206], ["H", "2i", 0.434, 0.9977, 0.1533], ["H", "2i", 0.4541, 0.116, 0.7069], ["H", "2i", 0.4831, 0.2331, 0.337], ["Cl", "2i", 0.1453, 0.2733, 0.0621], ["Cl", "2i", 0.2257, 0.0976, 0.5209]], "relaxed_in": "r²SCAN+rVV10", "starting_structure": "a measured one from the Crystallography Open Database"}, "ground_state": {"method": "r²SCAN+rVV10", "program": "our DFT code", "energy_above_hull_meV_per_atom": 18, "magnetic_order": "none"}, "notes_on_the_results": {"notes": ["Part of Sn 5p lies far down, among the s bands, which pull its lower mark down to −10.7 eV, and can pull its centre too, which comes out at −2.43 eV, so neither is given as a value.", "Part of C 2p lies far down, among the s bands, which pull its lower mark down to −8.2 eV, and can pull its centre too, which comes out at −5.33 eV, so neither is given as a value.", "Part of P 3p lies far down, among the s bands, which pull its lower mark down to −12.5 eV, and can pull its centre too, which comes out at −4.84 eV, so neither is given as a value."]}, "run_times": {"this_property": ["Our DFT code, r²SCAN+rVV10 single point with density of states (54 atoms, 48 k-points, 384-point k-mesh for the density of states): 70 s on 16 vCPUs (AMD EPYC)."]}}